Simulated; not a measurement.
{"formula": "Y2SiO5", "space_group": "C2/c", "property": "elastic stiffness", "method": {"name": "r²SCAN, from the stresses under strains of about 1% with the atoms relaxed, at 0 K", "program": "dft", "known_error": "In our tests of r²SCAN on semiconductors and insulators without moments, the bulk modulus was typically 6% from the measured one (167 crystals), and the shear modulus 4%, mostly too high (57)."}, "notes": ["The constants are the independent ones, in Voigt's notation, with x along a and y in the plane of a and b.", "The first three moduli are a polycrystal's, as Hill's means of Reuss's and Voigt's bounds, and they give the sound speeds and the Debye temperature. The hydrostatic bulk modulus is a single crystal's, in the limit of zero pressure. The minimum conductivity is Cahill's estimate of what vibrations alone would carry in the same solid fully disordered, at high temperature, and isn't the crystal's.", "An elastically stable crystal can still have unstable vibrations.", "The remaining notes are on the crystal's structure and ground state.", "The gap in r²SCAN is typically 20 to 30% too narrow, by our tests."], "structure": {"cell": {"a": 14.434, "b": 6.736, "c": 10.424, "beta": 122.21}, "sites": [["Y", "8f", 0.0366, 0.2446, 0.4652], ["Y", "8f", 0.1415, 0.1237, 0.8351], ["Si", "8f", 0.1814, 0.4094, 0.3076], ["O", "8f", 0.0179, 0.0955, 0.8976], ["O", "8f", 0.0896, 0.4984, 0.1419], ["O", "8f", 0.1191, 0.2131, 0.3203], ["O", "8f", 0.2037, 0.1465, 0.6752], ["O", "8f", 0.2005, 0.4322, 0.9375]], "relaxed_in": "r²SCAN", "starting_structure": "a measured one from the Crystallography Open Database"}, "values": {"bulk_modulus_GPa": 98.4, "shear_modulus_GPa": 62.7, "young_modulus_GPa": 155, "poisson_ratio": 0.24, "elastically_stable": true, "elastic_constants_GPa": {"C11": 214, "C12": 61.7, "C13": 79.0, "C22": 179, "C23": 19.7, "C33": 194, "C44": 60.1, "C55": 77.8, "C66": 49.5, "C15": -11.7, "C25": -2.0, "C35": 24.4, "C46": 13.2}, "density_g_per_cm3": 4.43, "hydrostatic_bulk_modulus_GPa": 96.1, "bulk_modulus_bounds_GPa": [96.1, 101], "shear_modulus_bounds_GPa": [59.5, 65.9], "universal_anisotropy_index": 0.59, "bulk_over_shear_modulus": 1.57, "young_moduli_along_x_y_z_GPa": [160, 161, 154], "linear_compressibilities_along_x_y_z_per_TPa": [1.82, 4.51, 4.07], "longitudinal_sound_speed_km_per_s": 6.41, "transverse_sound_speed_km_per_s": 3.76, "mean_sound_speed_km_per_s": 4.17, "debye_temperature_K": 523, "minimum_lattice_thermal_conductivity_W_per_m_K": 1.4}, "measured": ["Measured: Poisson's ratio 0.31 (polycrystal, impulse excitation).", "Measured: Young's modulus 155 GPa (polycrystal, impulse excitation).", "Measured: Young's modulus 123 GPa (X2, ceramic).", "Measured: bulk modulus 108 GPa (X2, ceramic).", "Measured: bulk modulus 108 GPa (polycrystal, impulse excitation).", "Measured: density 4490 kg/m³ (I2/a setting).", "Measured: density 4.54 g/cm³.", "Measured: density 4.44 g/cm³ (single crystal, X-ray density, X-ray diffraction).", "Measured: shear modulus 47 GPa (X2, ceramic)."], "ground_state": {"method": "r²SCAN", "program": "dft", "energy_above_hull_meV_per_atom": 0, "magnetic_order": "none"}, "run_times": {"this_property": ["r²SCAN relaxation in a fixed cell for the elastic constants, 7 runs (32 atoms, 48 k-points): from 33 s (8 steps) to 2.1 min (7 steps) on 16 vCPUs, summing to 6.9 min.", "r²SCAN relaxation in a fixed cell for the elastic constants (32 atoms, 48 k-points, 7 steps): 15 s on one H100 GPU.", "r²SCAN relaxation in a fixed cell for the elastic constants (32 atoms, 48 k-points, 5 steps): 72 s on 4 vCPUs (AMD EPYC 9R45).", "Together these used 1.9 vCPU-hours and 15 s of an H100."]}}